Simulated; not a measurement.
{"formula": "Hf3Al3C5", "space_group": "P6_3/mmc", "property": "dilute substitutional solute", "of": {"solute": "Co"}, "method": {"name": "r²SCAN supercell, relaxed in a fixed cell and corrected for its strain", "program": "dft", "known_error": "In pure non-magnetic metals, plain r²SCAN missed 22 measured heats of solution by 0.13 eV on average and up to 0.5, 32 changes of volume by 0.6 Å³ and up to 3.8, with transition metals' the worst, and 18 bindings with a vacancy by 0.07 eV and up to 0.2, and all three heats at saturation were 0.3 to 0.7 eV too high; no compound was checked."}, "notes": ["One atom of Co took the place of one of Al or Hf or C in a supercell of 154 atoms that repeats every 8.8 Å, and the atoms were relaxed in the fixed cell. Each of seven unlike sites was calculated.", "An element's sites are numbered in the order in which the structure lists them.", "The values leave out spin–orbit coupling."], "caution": "Some of these results are doubtful; see the notes after them.", "values": {"replaces": "Al", "site": ["Al", "4f", "1/3", "2/3", 0.1765], "heat_of_solution_from_its_element_eV": 1.23, "chemical_potential_of_the_replaced_atom_for_that_heat_from_its_element_eV": -0.42, "heat_of_solution_at_saturation_eV": 1.88, "change_of_volume_Å3_per_solute_atom": -1.3, "solute_moment_μB": 1.8}, "structure": {"cell": {"a": 3.319, "c": 27.392}, "sites": [["Hf", "2a", 0, 0, 0], ["Hf", "4f", "1/3", "2/3", 0.5944], ["Al", "2b", 0, 0, 0.25], ["Al", "4f", "1/3", "2/3", 0.1765], ["C", "2c", "1/3", "2/3", 0.25], ["C", "4e", 0, 0, 0.151], ["C", "4f", "1/3", "2/3", 0.0497]], "relaxed_in": "r²SCAN", "starting_structure": "a calculated one from the Materials Project"}, "ground_state": {"method": "r²SCAN", "program": "dft", "energy_above_hull_meV_per_atom": 0, "magnetic_order": "none"}, "notes_on_the_results": {"notes": ["Its heat of solution on Al2 is 1.23 eV, counted from ferromagnetic fcc Co (space group Fm-3m, lower in r²SCAN than its usual form). That is for the growth of the host that favours the solute most, with a chemical potential, counted from the element at 0 K, of −0.42 eV for Al, in equilibrium with elemental C and solid Hf₄Al₃C₆ (structure by analogy). The heat would be 1.96 eV on Al1, 2.27 eV on Hf2, 3.25 eV on Hf1, 3.52 eV on C2, 4.11 eV on C3 and 4.29 eV on C1, in the growth that favours each. So those differences needn't be site preferences. The Co prefers the site of Al2 to that of Hf2 by 1.08 eV where the host is grown poorest in Al, the site of Al2 to that of Hf2 by 1.00 eV where it is poorest in Hf, and the site of Al2 to that of Hf2 by 1.27 eV where it is poorest in C. At saturation the heat on Al2 is 1.88 eV, with chemical potentials, counted from the elements at 0 K, of −0.65 eV for Co and −0.42 eV for Al, in equilibrium with elemental C, solid Hf₄Al₃C₆ (structure by analogy) and solid CoAl from the Materials Project. That heat depends on how stable solid Hf₄Al₃C₆ really is, for which only a predicted structure was used. The higher the heat at saturation, the less dissolves. r²SCAN puts the magnetic metal Co too low in energy beside many of its compounds, so a heat that is counted from it may be some tenths of an eV too high, above all where the solute loses its moment.", "With the Co on Al2, relaxing moves the nearest atoms: 4 C by 0.05 Å outwards on average. The Co ends 0.09 Å off the site, and as nearest neighbours has 4 C at 2.08 to 2.11 Å. By the cell's stress and the host's bulk modulus, each atom of Co would shrink the crystal by 1.3 Å³, or 11% of a mean atom's volume. The Co has a moment of 1.79 μB. A real solute's may fluctuate or be screened, which this calculation can't show, and its size and heat depend on it. The cell has a net moment of 2.36 μB, along the solute's.", "On Al1 the Co would change the volume by −0.1 Å³, has a moment of 2.06 μB, and has 3 C at 1.96 Å. On Hf2 it would change the volume by −1.4 Å³, has a moment of 1.86 μB, and has 6 C at 2.11 to 2.91 Å and 3 Hf at 2.83 Å. On Hf1 it would change the volume by −1.8 Å³, has a moment of 2.24 μB, and has 6 C at 2.40 Å. On C2 it would change the volume by +8.8 Å³, has next to no moment, and has 4 Al at 2.25 to 2.46 Å and 3 Hf at 2.45 Å.", "No site between the atoms was calculated. Each cell was relaxed again after the Co had been pushed 0.3 Å off its place, so that no symmetry could hold it. That lowered the cell's energy by 1.94 eV for the lone Co on C1, and the results above are for that form. A lower form may still have been missed. Zero-point motion and the entropy of vibrations are left out."]}, "run_times": {"this_property": ["Choice of a supercell, 2 runs: 2 s each on 16 vCPUs (AMD EPYC).", "r²SCAN single point (22 atoms, 1,029 k-points): 1.8 min on 16 vCPUs (AMD EPYC).", "r²SCAN single point, 20 runs: from 90 s (154 atoms, 9 k-points, spin-polarised) to 10 min (154 atoms, 147 k-points, spin-polarised) on 16 vCPUs (AMD EPYC), summing to 1.8 h.", "r²SCAN single point, 4 runs (154 atoms, 147 k-points): from 8.5 min to 16 min (spin-polarised) on 32 vCPUs, summing to 51 min.", "r²SCAN relaxation in a fixed cell, 34 runs (154 atoms, 9 k-points): from 57 s (5 steps) to 14 min (spin-polarised, 12 steps) on 16 vCPUs, summing to 2.4 h.", "Together these used 94 vCPU-hours.", "Its runs, timed or not, include those on the perfect crystal, but not any shared ones behind its elements' energies and its competing phases."]}}